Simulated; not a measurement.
{"material": "amorphous SiO₂/largely crystalline HfO₂ with an oxide layer of 75% Mg and 25% La", "family": "dipole layers between amorphous silica and largely crystalline hafnia", "design": {"dopant": "La", "codopant": "Mg", "share": 75}, "added_cations_1e14_per_cm2": {"La": 1.81, "Mg": 5.44}, "method": "Learned potentials made this structure. NEP89 quenched the two films, and PET-MAD relaxed them, and then, with every mass set to 25 u, melted the middle of the stack at 5000 K, held it at 3200 K for 4.5 ps, cooled it to 1400 K in 9 ps and then to 100 K, and relaxed it. r²SCAN at 500 eV (PAW, Γ point, dipole correction) then relaxed it for up to 12 steps, towards 0.12 eV/Å. Atoms tagged 0 stayed where the potentials put them, and those tagged 2 moved as one body. The undoped stacks' and crystalline oxides' values were calculated beforehand in the DFT code, with the same PAW files. A threshold shift is the vacuum step of a blank, which is the same stack with a layer of HfO₂, less this stack's.", "check_against_measurements": "This method missed its check: for six elements, differences between mean shifts were 0.32 V off, where 0.25 was allowed and predicting no change gives 0.44. That supports a large change's direction, and not its size. The other quantities are unchecked.", "limits": "There is no silicon channel, gate metal or fixed charge, and the layer was put at the interface by hand. The potentials have no explicit long-range electrostatics. PET-MAD's energies favour large dipoles more than r²SCAN's do, so it probably exaggerates differences between layers. The slab's free faces can set its gap. The melt's height is fixed by an assumed volume for each oxide, which the added thickness mostly repeats.", "note": "This is one small glass. Its step scatters from glass to glass by 0.6 to 1.2 V, depending on the layer, so only the mean of many is a prediction. A state's shares are as the DFT code divides it among the atoms, and another division would give other shares.", "zero_of_the_shifts": "The blank only adds HfO₂ to HfO₂, which should shift nothing, yet its vacuum step lies 0.26 ± 0.05 V from that of the stack with no layer, for an unknown cause. So the zero of these shifts is unsure by about that much, and those from the blank were mostly more negative than the measured ones.", "threshold_shift_of_all_cells_V": {"mean": -0.414, "standard_error": 0.083, "cells": 127, "mean_from_the_stack_with_no_layer": -0.152}, "r2SCAN": {"vacuum_step_hafnia_less_silica_eV": 0.796, "slab_gap_eV": 1.689, "highest_filled_state_shares": {"O": 0.95, "Si": 0.0, "Hf": 0.05, "Mg": 0.0, "La": 0.0}, "lowest_empty_state_shares": {"O": 0.51, "Si": 0.48, "Hf": 0.0, "Mg": 0.02, "La": 0.0}, "threshold_shift_V": -2.165, "largest_force_left_eV_per_angstrom": 0.114, "dopants": {"La": {"effective_coordination_number": 5.62, "oxygen_bond_angstrom": 2.456, "share_of_its_oxygens_on_Si": 0.54, "share_of_its_oxygens_on_Hf": 0.62}, "Mg": {"effective_coordination_number": 4.21, "oxygen_bond_angstrom": 2.018, "share_of_its_oxygens_on_Si": 0.78, "share_of_its_oxygens_on_Hf": 0.43}}, "Si_O_Si_bridges": 37, "oxygens_on_one_Si": 21, "O_O_bonds": 0}, "structure_from_the_learned_potentials": {"cell_angstrom": [10.5, 10.5, 28.0], "elements": "O O Si O O O O Si Si O O Si O O O Si O O Si Si Si O O Si O O O Si O O Si Si O O O O O Si Si O O O Si Si O O Si O O Si O O O O O O O O O Si O Si Si O O O O Si Si O O Si Hf O O O Hf Hf O O O Hf O Hf O Hf Hf O O Hf Hf O O O O Hf O O O O Hf Hf O Hf Hf O O O O O O O O O Hf Hf Hf Hf O O O O O Hf O O Hf O O O O Hf O O O Hf Hf O O O Hf O O O O Mg O Mg O Mg Mg O Mg O O O La O La O Mg", "tags": "10001011101011000110110111110011001110110101000100010101111001010000100011221212111121222222212221121212211211221112122212211111111212221122122111111111111111111", "positions_angstrom": [[10.034, 2.242, 10.873], [0.514, 7.755, 7.901], [7.578, 5.099, 5.939], [5.448, 2.96, 7.293], [0.045, 10.085, 10.839], [6.96, 9.418, 5.722], [1.848, 8.836, 14.501], [9.86, 3.02, 12.292], [2.679, 0.547, 9.4], [1.35, 4.02, 5.355], [2.885, 3.701, 14.476], [0.034, 3.964, 6.339], [1.285, 1.373, 9.298], [10.477, 5.948, 18.354], [3.249, 5.728, 5.585], [6.077, 6.374, 8.193], [7.47, 6.648, 5.365], [8.659, 6.936, 11.26], [10.342, 0.94, 9.918], [3.808, 7.034, 6.349], [4.802, 3.83, 11.183], [4.535, 5.238, 11.801], [5.039, 7.69, 5.52], [5.909, 8.186, 13.529], [0.711, 6.318, 10.062], [7.607, 8.959, 9.919], [7.609, 1.054, 10.506], [7.224, 7.588, 10.696], [6.71, 7.757, 7.626], [0.316, 5.029, 7.531], [6.75, 10.391, 9.651], [7.12, 1.964, 11.779], [4.504, 6.445, 7.723], [2.979, 3.756, 7.426], [8.324, 2.632, 12.746], [2.861, 0.253, 10.997], [0.124, 7.212, 12.924], [4.164, 3.02, 8.25], [9.361, 6.15, 12.545], [4.804, 9.364, 13.539], [4.05, 3.232, 5.102], [9.893, 4.664, 12.165], [5.555, 2.891, 5.687], [3.918, 2.682, 13.73], [9.461, 0.794, 8.533], [3.743, 1.508, 8.659], [9.966, 0.881, 7.004], [5.33, 10.194, 10.293], [0.534, 10.145, 6.691], [2.902, 4.169, 5.835], [2.411, 9.718, 8.43], [6.431, 6.48, 9.772], [6.595, 4.036, 5.175], [3.936, 2.712, 12.062], [0.008, 2.388, 6.727], [6.283, 1.034, 12.77], [6.229, 7.838, 11.953], [2.279, 8.069, 12.063], [2.593, 6.285, 13.981], [0.559, 6.25, 8.542], [9.084, 4.483, 5.774], [0.936, 6.002, 17.042], [1.488, 8.949, 7.345], [4.407, 3.852, 9.6], [8.576, 0.774, 6.194], [6.12, 1.372, 5.512], [6.996, 5.216, 7.475], [7.029, 0.372, 6.448], [1.71, 7.525, 13.523], [2.605, 8.134, 6.459], [6.599, 0.377, 8.072], [6.583, 7.89, 6.002], [4.388, 5.227, 14.997], [2.415, 10.373, 16.8], [6.282, 5.495, 22.89], [1.363, 0.247, 21.084], [3.7, 3.766, 18.623], [2.474, 8.994, 21.365], [2.02, 7.232, 17.195], [9.14, 3.745, 20.885], [5.629, 10.463, 16.098], [3.652, 7.292, 18.56], [9.531, 3.882, 15.355], [7.639, 3.729, 15.107], [3.84, 1.997, 22.854], [1.01, 8.978, 16.549], [10.387, 0.243, 22.471], [3.893, 0.247, 20.89], [9.088, 1.996, 22.845], [2.477, 1.996, 21.374], [7.724, 5.494, 21.362], [9.087, 5.499, 22.841], [6.283, 8.99, 22.89], [2.648, 2.063, 19.268], [1.031, 1.995, 22.898], [5.138, 0.241, 22.475], [3.89, 3.744, 20.89], [2.831, 9.027, 19.22], [3.475, 1.118, 13.952], [6.609, 3.742, 21.083], [6.38, 5.408, 17.717], [5.137, 7.241, 22.468], [7.879, 7.435, 16.997], [5.138, 3.742, 22.475], [7.726, 1.993, 21.367], [5.279, 3.46, 14.269], [7.94, 5.6, 19.124], [1.36, 3.744, 21.084], [7.468, 3.601, 17.166], [7.828, 8.911, 19.275], [9.137, 7.243, 20.878], [6.61, 0.243, 21.08], [5.546, 4.13, 18.895], [6.413, 5.326, 15.644], [6.502, 1.588, 17.369], [10.385, 3.744, 22.473], [6.233, 9.007, 17.545], [2.474, 5.496, 21.368], [1.029, 5.497, 22.892], [9.141, 0.248, 20.883], [7.225, 8.725, 14.318], [3.888, 7.242, 20.884], [6.282, 1.991, 22.894], [3.52, 0.401, 18.535], [10.283, 8.911, 18.171], [2.786, 5.516, 19.23], [9.121, 0.186, 18.727], [4.372, 8.411, 16.889], [4.496, 2.093, 17.519], [5.672, 7.155, 18.533], [5.48, 10.467, 18.657], [10.385, 7.244, 22.465], [8.436, 6.188, 13.843], [1.356, 7.245, 21.073], [3.84, 8.992, 22.84], [7.724, 8.993, 21.36], [8.802, 7.687, 15.251], [6.339, 3.276, 11.235], [6.608, 7.244, 21.073], [1.032, 8.991, 22.89], [9.025, 7.308, 18.809], [9.089, 8.995, 22.835], [3.838, 5.497, 22.845], [1.392, 4.506, 16.748], [0.046, 6.81, 15.889], [0.552, 8.126, 10.98], [10.382, 1.498, 18.09], [4.646, 0.21, 12.004], [7.817, 1.798, 19.12], [3.901, 9.83, 15.415], [0.945, 3.661, 15.003], [5.113, 6.876, 14.002], [6.704, 0.255, 14.523], [4.206, 5.259, 16.982], [7.252, 1.849, 15.441], [9.903, 9.309, 15.337], [1.506, 0.32, 12.864], [7.816, 10.434, 17.238], [9.584, 3.56, 18.364], [0.489, 2.46, 13.303], [3.925, 6.883, 12.296]]}, "structure_after_r2SCAN": {"cell_angstrom": [10.5, 10.5, 28.0], "elements": "O O Si O O O O Si Si O O Si O O O Si O O Si Si Si O O Si O O O Si O O Si Si O O O O O Si Si O O O Si Si O O Si O O Si O O O O O O O O O Si O Si Si O O O O Si Si O O Si Hf O O O Hf Hf O O O Hf O Hf O Hf Hf O O Hf Hf O O O O Hf O O O O Hf Hf O Hf Hf O O O O O O O O O Hf Hf Hf Hf O O O O O Hf O O Hf O O O O Hf O O O Hf Hf O O O Hf O O O O Mg O Mg O Mg Mg O Mg O O O La O La O Mg", "tags": "10001011101011000110110111110011001110110101000100010101111001010000100011221212111121222222212221121212211211221112122212211111111212221122122111111111111111111", "positions_angstrom": [[9.962, 2.269, 10.809], [0.514, 7.755, 7.901], [7.578, 5.099, 5.939], [5.448, 2.96, 7.293], [-0.086, 10.107, 10.802], [6.96, 9.418, 5.722], [1.559, 8.825, 14.418], [9.711, 3.001, 12.238], [2.65, 0.552, 9.39], [1.35, 4.02, 5.355], [2.573, 3.682, 14.307], [0.034, 3.964, 6.339], [1.259, 1.388, 9.256], [10.027, 5.959, 18.144], [3.249, 5.728, 5.585], [6.077, 6.374, 8.193], [7.47, 6.648, 5.365], [8.611, 6.98, 11.143], [10.322, 0.968, 9.898], [3.808, 7.034, 6.349], [4.626, 3.848, 11.175], [4.26, 5.248, 11.776], [5.039, 7.69, 5.52], [5.614, 8.214, 13.366], [0.623, 6.304, 10.067], [7.544, 8.995, 9.885], [7.471, 1.111, 10.464], [7.146, 7.623, 10.648], [6.71, 7.757, 7.626], [0.316, 5.029, 7.531], [6.663, 10.408, 9.646], [6.946, 1.966, 11.758], [4.504, 6.445, 7.723], [2.979, 3.756, 7.426], [8.173, 2.626, 12.661], [2.744, 0.231, 10.965], [-0.181, 7.189, 12.931], [4.164, 3.02, 8.25], [9.15, 6.088, 12.46], [4.432, 9.298, 13.266], [4.05, 3.232, 5.102], [9.754, 4.64, 12.076], [5.555, 2.891, 5.687], [3.636, 2.667, 13.615], [9.461, 0.794, 8.533], [3.743, 1.508, 8.659], [9.966, 0.881, 7.004], [5.222, 10.191, 10.22], [0.534, 10.145, 6.691], [2.902, 4.169, 5.835], [2.411, 9.718, 8.43], [6.399, 6.462, 9.759], [6.595, 4.036, 5.175], [3.728, 2.689, 11.941], [0.008, 2.388, 6.727], [6.141, 0.976, 12.711], [6.138, 7.868, 11.854], [1.903, 8.094, 11.981], [2.31, 6.282, 13.82], [0.559, 6.25, 8.542], [9.084, 4.483, 5.774], [0.542, 5.965, 16.875], [1.488, 8.949, 7.345], [4.378, 3.901, 9.561], [8.576, 0.774, 6.194], [6.12, 1.372, 5.512], [6.996, 5.216, 7.475], [7.029, 0.372, 6.448], [1.399, 7.523, 13.451], [2.605, 8.134, 6.459], [6.599, 0.377, 8.072], [6.583, 7.89, 6.002], [4.072, 5.249, 14.744], [1.965, 10.548, 16.51], [5.731, 5.553, 22.58], [0.812, 0.305, 20.774], [3.134, 3.838, 18.281], [1.923, 9.052, 21.056], [1.564, 7.251, 16.96], [8.588, 3.803, 20.576], [5.246, 10.527, 15.799], [3.199, 7.363, 18.307], [9.226, 3.872, 15.293], [7.332, 3.802, 14.948], [3.288, 2.055, 22.544], [0.674, 9.065, 16.455], [9.836, 0.302, 22.161], [3.342, 0.306, 20.58], [8.537, 2.054, 22.535], [1.926, 2.055, 21.065], [7.172, 5.552, 21.052], [8.535, 5.558, 22.531], [5.732, 9.048, 22.58], [2.134, 2.128, 18.948], [0.479, 2.053, 22.588], [4.587, 0.299, 22.165], [3.339, 3.802, 20.581], [2.274, 9.102, 18.871], [3.218, 1.103, 13.818], [6.058, 3.8, 20.773], [5.903, 5.454, 17.475], [4.586, 7.3, 22.158], [7.494, 7.474, 16.737], [4.586, 3.801, 22.166], [7.174, 2.052, 21.058], [4.992, 3.438, 14.124], [7.44, 5.662, 18.857], [0.809, 3.803, 20.775], [7.018, 3.685, 16.962], [7.325, 8.953, 18.963], [8.586, 7.302, 20.569], [6.059, 0.301, 20.771], [4.99, 4.187, 18.588], [6.063, 5.396, 15.41], [6.028, 1.656, 17.116], [9.834, 3.803, 22.164], [5.801, 9.067, 17.274], [1.922, 5.554, 21.058], [0.478, 5.555, 22.582], [8.59, 0.306, 20.573], [6.903, 8.732, 14.204], [3.337, 7.3, 20.574], [5.731, 2.049, 22.584], [3.071, 0.483, 18.265], [9.835, 8.955, 17.976], [2.288, 5.598, 18.93], [8.642, 0.214, 18.44], [3.88, 8.556, 16.665], [4.016, 2.149, 17.208], [5.214, 7.231, 18.237], [5.039, 10.553, 18.357], [9.834, 7.302, 22.156], [8.075, 6.078, 13.628], [0.805, 7.303, 20.764], [3.289, 9.05, 22.531], [7.172, 9.051, 21.05], [8.498, 7.626, 15.049], [6.161, 3.302, 11.282], [6.056, 7.302, 20.763], [0.48, 9.049, 22.58], [8.572, 7.346, 18.538], [8.538, 9.053, 22.526], [3.287, 5.555, 22.536], [1.108, 4.464, 16.69], [-0.371, 6.601, 15.651], [0.17, 8.1, 10.945], [9.897, 1.506, 17.788], [4.483, 0.235, 11.922], [7.324, 1.829, 18.819], [3.536, 9.898, 15.176], [0.652, 3.58, 14.962], [4.817, 6.906, 13.801], [6.647, 0.24, 14.492], [3.775, 5.376, 16.679], [6.963, 1.932, 15.269], [9.594, 9.251, 15.166], [1.288, 0.244, 12.815], [7.383, 10.464, 16.912], [9.115, 3.582, 18.134], [0.27, 2.403, 13.287], [3.563, 6.919, 12.183]]}, "run_times": ["melt and quench of 2 cells with the learned potential PET-MAD, 64 runs (161 atoms): 1,964 to 5,217 s each on 4 vCPUs (AMD EPYC, Intel Xeon).", "r²SCAN relaxation, 127 runs (161 atoms): 102 to 968 s each on 16 vCPUs (AMD EPYC, Intel Xeon).", "HSE06 single point, 4 runs (161 atoms): 380 to 702 s each on 16 vCPUs (AMD EPYC, Intel Xeon)."]}